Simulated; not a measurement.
{"formula": "Sr2Pt3Zn4In", "space_group": "P-4m2", "property": "electric field gradients and quadrupole couplings", "method": {"name": "r²SCAN", "program": "dft", "known_error": "In our tests on 74 crystals, 83 quadrupole couplings of various elements lay typically 10% from the measured ones, and within 25% four times in five, though small ones can be far off."}, "notes": ["Spin–orbit coupling is left out, which can move the gradients at and beside Pt and In. In our tests it moved some heavy elements' by next to nothing, and Bi's in Bi₂Se₃ by over half."], "caution": "Some of these results are doubtful; see the notes after them.", "values": {"sites": null}, "structure": {"cell": {"a": 4.235, "c": 11.303}, "sites": [["Sr", "2g", 0, 0.5, 0.2619], ["Pt", "1a", 0, 0, 0], ["Pt", "2g", 0, 0.5, 0.6292], ["Zn", "1c", 0.5, 0.5, 0.5], ["Zn", "1d", 0, 0, 0.5], ["Zn", "2g", 0, 0.5, 0.8539], ["In", "1b", 0.5, 0.5, 0]], "relaxed_in": "r²SCAN", "starting_structure": "a calculated one from the Alexandria database"}, "ground_state": {"method": "r²SCAN", "program": "dft", "energy_above_hull_meV_per_atom": 50, "magnetic_order": "none"}, "notes_on_the_results": {"notes": ["The gradients are for atoms at rest. Vzz is the tensor's principal value of largest size, in 10²¹ V/m², and η its asymmetry. A site's number counts its element's sites in the structure's order. None is given as a value, since a gradient at Pt didn't settle.", "The gradient at Pt1 didn't settle, since its Vzz of about −3.11 changes by 0.96 on a coarser mesh of k-points.", "At Pt2, Vzz = −21.1 along c (towards a neighbouring Zn) and η = 0.10.", "By Löwdin's projections, Pt2's d orbitals hold 9.34 electrons, and dxy + dx²−y² − (dxz + dyz)/2 − dz² is +0.02, with z along the axis of Vzz. These counts move charge from anions to cations, so they compare only between sites with like neighbours, and to about 0.03 electron. A positive imbalance makes Vzz more positive, but uneven p orbitals, which aren't counted, often outweigh it.", "Vzz at other sites: Sr +2.98, Zn1 +1.22, Zn2 +0.76, Zn3 −5.60, In −5.05.", "At another element's site that isn't called unsure, a coarser mesh of k-points may change the gradient by up to a quarter, or by 0.04 × 10²¹ V/m² where it is small."]}, "run_times": {"this_property": ["r²SCAN single point with electric field gradients, 2 runs (10 atoms, 800 eV cutoff): 45 s (968 k-points) and 68 s (1,960 k-points) on 16 vCPUs (AMD EPYC).", "r²SCAN single point (10 atoms, 432 k-points): 38 s on 4 vCPUs (AMD EPYC).", "Together these used 33 vCPU-minutes."]}}